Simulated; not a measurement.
{"formula": "Mg2SiO4", "space_group": "Pnma", "property": "relaxed structure and ground state", "method": {"name": "SCAN", "program": "VASP 6.6.1", "in_general": "The crystal is relaxed with density functional theory in VASP, a plane-wave PAW code, using SCAN, a meta-GGA functional, with spin. DFT starts from a learned potential's guess (PET-MAD or PET-OMat) where that lies near the starting structure, and from the starting structure too where the guess goes far. A few collinear magnetic orders are tried wherever a moment survives, and the relaxation keeps the starting symmetry unless such an order lowers it. All this is at 0 K, for perfectly ordered crystals, without zero-point energy, spin–orbit coupling, a Hubbard U or long-range dispersion forces. VASP gives the energies, forces and stresses, and our own optimiser moves the atoms and the cell, with the stress corrected for the finite cutoff."}, "values": {"volume_Å3_per_atom": 10.2, "density_g_per_cm3": 3.27, "formation_energy_eV_per_atom": -3.119, "band_gap_eV": 5.67, "least_direct_gap_eV": 5.67, "magnetic_order": "none"}, "structure": {"cell": {"a": 10.146, "b": 5.946, "c": 4.736}, "sites": [["Mg", "4a", 0, 0, 0], ["Mg", "4c", 0.2234, 0.25, 0.492], ["Si", "4c", 0.4061, 0.25, 0.9267], ["O", "4c", 0.0537, 0.25, 0.7218], ["O", "4c", 0.408, 0.25, 0.2671], ["O", "8d", 0.163, 0.532, 0.2767]], "relaxed_in": "SCAN", "starting_structure": "a measured one from the Crystallography Open Database", "before_relaxation": {"space_group": "Pnma", "cell": {"a": 10.201, "b": 5.983, "c": 4.755}, "sites": [["Mg", "4a", 0, 0, 0], ["Mg", "4c", 0.2227, 0.25, 0.4915], ["Si", "4c", 0.406, 0.25, 0.9264], ["O", "4c", 0.0531, 0.25, 0.7211], ["O", "4c", 0.4084, 0.25, 0.2653], ["O", "8d", 0.1627, 0.5332, 0.2778]]}}, "measured": ["Measured at an unlisted temperature: a = 10.201 Å, b = 5.983 Å and c = 4.755 Å (Yamazaki and Toraya, Journal of Applied Crystallography, 1999; COD 9014297). The relaxed volume is 1.6% smaller. In the measured cell, the relaxed fractional coordinates put every atom within 0.01 Å of its measured place."], "notes_on_the_results": {"notes": ["Relaxed Mg₂SiO₄: space group Pnma, 28 atoms in the primitive cell, 10.20 Å³ per atom, 3.27 g/cm³", "Neighbours: Mg1 has 6 O (2 at 2.06, 2 at 2.07 and 2 at 2.12 Å) [MgO₆ octahedron, angles 75 to 105°]. Mg2 has 6 O at 2.04 to 2.20 Å [MgO₆ octahedron, angles 72 to 109°]. Si has 4 O (1 at 1.61, 2 at 1.64 and 1 at 1.65 Å) [SiO₄ tetrahedron, angles 102 to 116°]. O1 has 1 Si at 1.65 Å and 3 Mg (1 at 2.04 and 2 at 2.06 Å). O2 has 1 Si at 1.61 Å and 3 Mg (2 at 2.07 and 1 at 2.15 Å). O3 has 1 Si at 1.64 Å and 3 Mg (1 at 2.06, 1 at 2.12 and 1 at 2.20 Å). The shortest Mg–Si distance is 2.68 Å, Mg–Mg 2.97 Å and Si–Si 3.60 Å.", "Formation energy: −3.119 eV per atom, from hcp Mg (space group P6_3/mmc), Si (space group Fd-3m) and O₂ molecules.", "Magnetism: no moments survive from a start with parallel spins.", "Band gap (SCAN): 5.67 eV, direct, at Γ."]}, "run_times": {"this_calculation": ["VASP, SCAN single point (28 atoms, 16 k-points, spin-polarised, light settings): 4.4 min on 4 vCPUs (Intel Xeon).", "VASP, SCAN single point (28 atoms, 105 k-points): 2.9 min on 16 vCPUs (AMD EPYC).", "The learned potential PET-OMat, finite-difference Hessian to precondition DFT's relaxation (28 atoms): 10 s on 4 vCPUs (AMD EPYC).", "VASP, SCAN relaxation (28 atoms, 16 k-points, 3 steps): 2.3 min on 16 vCPUs (Intel Xeon).", "VASP, SCAN single point with band energies (28 atoms, 36 k-points, bands at 76 k-points): 11 min on 16 vCPUs (Intel Xeon).", "Together these used 4.6 vCPU-hours."]}}